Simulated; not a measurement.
{"formula": "Cs2Cu2TiS4", "space_group": "P4_2/mcm", "property": "band gap", "method": {"name": "HSE06, without phonons or spin–orbit coupling, but for the values that name the coupling", "program": "dft", "known_error": "In our tests on nine compounds of Cu with an early transition metal, HSE06 was usually too wide, by 0.3 eV on average, and in two such oxides of Ag it was within 0.25."}, "structure": {"cell": {"a": 5.616, "c": 13.784}, "sites": [["Cs", "4i", 0.2608, 0.2608, 0], ["Cu", "4e", 0, 0.5, 0.25], ["Ti", "2b", 0, 0, 0.25], ["S", "8o", 0.2388, 0.2388, 0.3408]], "relaxed_in": "r²SCAN+rVV10", "starting_structure": "a calculated one from the Open Quantum Materials Database"}, "values": {"band_gap_eV": 2.54, "gap_type": "indirect", "valence_top_at": "M", "conduction_bottom_at": "Γ", "least_direct_gap_eV": 2.96, "least_direct_gap_at": "Γ", "band_gap_with_spin_orbit_eV": 2.53}, "ground_state": {"method": "r²SCAN+rVV10", "program": "dft", "energy_above_hull_meV_per_atom": 0, "band_gap_eV": 1.74, "magnetic_order": "none"}, "notes_on_the_results": {"notes": ["The gap with spin–orbit coupling is HSE06's, less the 0.01 eV that the coupling takes from the gap in r²SCAN on this structure."]}, "run_times": {"this_property": ["HSE06 single point (18 atoms, 32 k-points): 31 s on 16 vCPUs (Intel Xeon).", "r²SCAN single point, 2 runs (18 atoms): 6 s (32 k-points) and 8 s (100 k-points) on 4 vCPUs (AMD EPYC).", "r²SCAN single point with band energies, 2 runs (18 atoms, 32 k-points): 6 s (bands at 6 k-points) and 10 s (bands at 25 k-points) on 4 vCPUs (AMD EPYC).", "r²SCAN+SOC single point with band energies (18 atoms, 32 k-points, with a search for the band edges over many further k-points): 14 s on 16 vCPUs (Intel Xeon).", "Together these used 14 vCPU-minutes.", "Of these, the runs added for a study of the band edges with spin–orbit coupling (methods run: r²SCAN, r²SCAN+SOC) used 5.7 vCPU-minutes.", "A calculation may also rest on runs that weren't added for it."]}}